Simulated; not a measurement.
{"formula": "Cs2CuVS4", "space_group": "Fddd", "property": "refractive index and optical absorption", "method": {"name": "r²SCAN+rVV10 by independent particles, moved to HSE06's gap, without excitons, local fields, phonons or spin–orbit coupling", "program": "dft", "known_error": "In our tests on 54 crystals with direct gaps over 1.2 eV, it missed the refractive index measured below the gap by 3% on average, while Abbe numbers were about a quarter too high, and absorption near the edge was often only half the measured."}, "notes": ["The onsets share the error of HSE06's gap. In our tests on nine compounds of Cu with an early transition metal, HSE06 was usually too wide, by 0.3 eV on average, and in two such oxides of Ag it was within 0.25.", "Coordinates of k are in the reciprocal axes of the conventional cell.", "The remaining notes are on the crystal's structure and ground state.", "r²SCAN+rVV10 puts Cu's and Ag's filled d levels too high, so such a compound's gap is typically 0.6 to 1.1 eV too narrow, and can close."], "structure": {"origin_choice": 2, "cell": {"a": 5.432, "b": 13.901, "c": 24.212}, "sites": [["Cs", "16g", 0.125, 0.125, 0.4472], ["Cu", "8a", 0.125, 0.125, 0.125], ["V", "8b", 0.125, 0.125, 0.625], ["S", "32h", 0.1074, 0.2851, 0.9262]], "relaxed_in": "r²SCAN+rVV10", "starting_structure": "a calculated one, made by putting other elements into a structure from the Materials Project or the Crystallography Open Database and relaxing it with the learned potential PET-OMat"}, "values": {"refractive_index_at_long_wavelengths": 2.21, "electronic_permittivity": 4.9, "refractive_index_at_589_nm": 2.42, "refractive_index_at_589_nm_by_polarisation": {"along a": 2.63, "along b": 2.32, "along c": 2.28}, "birefringence_at_long_wavelengths": 0.257, "birefringence_at_589_nm": 0.356, "abbe_number": null, "onset_of_direct_absorption_at_1_per_μm_eV": 2.67, "onset_above_band_gap_eV": 0.37, "onset_of_direct_absorption_at_10_per_μm_eV": 2.8, "direct_absorption_at_589_nm_per_μm": 0, "efficiency_of_an_ideal_solar_cell_0.5_μm_thick_by_direct_absorption_percent": 7.9}, "ground_state": {"method": "r²SCAN+rVV10", "program": "dft", "energy_above_hull_meV_per_atom": 0, "magnetic_order": "none"}, "notes_on_the_results": {"notes": ["Every transition is moved up by 0.92 eV, which makes the least direct gap 2.64 eV, as in HSE06. The band gap in HSE06 is 2.29 eV, and without phonons nothing is absorbed between the two.", "The transition across r²SCAN+rVV10's least direct gap, at a point near k = (0.58, 0, 0.06), is weak: its Kane energy 2|p|²/m is 0.02 eV, as a mean over polarisations (0.00 along a, 0.06 along b and 0.00 along c). No transition at that point up to 3.0 eV higher has a mean Kane energy of 1 eV.", "Some polarisation reaches 1 per μm at 2.65 eV, and at 2.78 eV all of them do, a spread of 0.13 eV. By axis, it is first reached at 2.78 eV along a, 2.65 eV along b and 2.66 eV along c.", "Up to 10 eV, the mean ε₂, smoothed by 0.1 eV, has 5 peaks, of which the lowest in energy and the most prominent are 4.5 at 3.4 eV, 5.3 at 3.9 eV, 4.3 at 4.8 eV and 6.3 at 6.0 eV.", "The mean index rises by 0.2787 from 656 to 486 nm, for an Abbe number of 5.1, which doesn't count, since the crystal absorbs at or near those wavelengths.", "Sunlight (AM1.5G) offers 9.0 mA/cm² above the band gap of 2.29 eV, of which a film 500 nm thick on a mirror, with no reflection at its front, absorbs 4.4 by direct transitions. With only the radiative loss of a perfect absorber with that gap, a film's efficiency would be 7.9%. With so indirect a gap a real film also absorbs with a phonon's help, as silicon does, and could be far more efficient."]}, "run_times": {"this_property": ["HSE06 single point with band energies (16 atoms, 40 k-points, bands at 2 k-points): 56 s on 32 vCPUs (Intel Xeon).", "r²SCAN+rVV10 single point with independent-particle optics (16 atoms, 40 k-points, 165 bands, k·p interpolation between the k-points): 2.3 min on 4 vCPUs (Intel Xeon).", "r²SCAN+rVV10 single point with independent-particle optics (16 atoms, 40 k-points, 1 k-point for the optics, 40 empty bands): 88 s on 4 vCPUs (Intel Xeon).", "Together these used 45 vCPU-minutes."]}}